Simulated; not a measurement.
{"material": "amorphous MgO on GaN", "family": "amorphous insulators on GaN and silicon carbide", "design": {"channel": "GaN", "host": "Mg", "guest": null, "share": 0.4, "nitrogen": 0}, "what": "one cell of amorphous MgO", "formula": "Mg66O66", "method": "Quenched from the melt with the learned potential PET-MAD, which also gave the vibrations, and relaxed with its cell in r²SCAN (our DFT code). The gap with vibrations is from one snapshot, so its difference from the gap at rest is noisy. A gap is at Γ. It passes over one filled level for every 20 anions, and up to as many empty ones that are spread over fewer than ten atoms. The optical permittivity is from r²SCAN in VASP.", "check_against_measurements": {"summary": "Barriers for holes were compared with 18 photoemission values from three groups, mostly of simple oxides on GaN. A change of insulator within one group's values was 0.63 eV off, against 1.03 eV for predicting no change, but among the metal oxides alone it was hardly better than predicting no change. Barriers for electrons failed the same check (1.6 eV off, no better than no change), and oxynitrides, the interface's own dipole and the other properties are unchecked.", "properties": {"barrier for holes": {"bar": "missed, with an error in a change of 0.63 eV, where 0.5 was allowed and predicting no change gives 1.03", "least_change_taken_as_resolved": "0.65 eV"}}, "failed": {"barrier for electrons": "an error in a change of 1.63 eV, against a bar of 0.50 and 1.60 for predicting no change"}}, "known_limit": "Against 12 measured cases on GaN and SiC, ten of this method's conduction edges were within about 0.8 eV, as often high as low. MgO's was about 3 eV too low, and that of an oxide of Al and Ti 1.5 eV too high. So a change in the barrier for electrons between insulators was no better than predicting none.", "caveats": ["By our own rule, a cell is partly crystallised if its cations' strongest Bragg peak is over half a perfect crystal's. Glassy ones have 0.15 to 0.4 of it, and some lie between.", "The hybrid's gaps of these glasses can miss those of real films by about 2 eV either way. Silica's is 9.9 eV against a measured 8.9 (Afanas'ev and Stesmans, 2000), and MgO's barriers on GaN are 2.3 eV for holes and 0.1 for electrons, against a measured 1.2 and 2.8 (Supardan and colleagues, 2019)."], "quench_ps": 14.4, "partly_crystallised": false, "density_g_cm3": 2.903, "optical_permittivity_zz": 2.892, "gap_ev": {"r2scan": 3.378, "hse06": 4.316, "dielectric_dependent_pbe0": 5.944, "dielectric_dependent_pbe0_with_vibrations": 5.703}, "cations": {"Mg": {"anions_around": 4.485, "median_bond_angstrom": 2.02}}, "largest_force_left_ev_angstrom": 0.039, "structure_from_learned_potential": {"lattice_angstrom": [[11.532, 0.0, 0.0], [0.0, 11.532, 0.0], [0.0, 0.0, 11.532]], "sites_fractional": [["Mg", 0.4173, 0.8594, 0.1477], ["Mg", 0.1469, 0.3454, 0.8588], ["O", 0.7761, 0.3227, 0.4266], ["O", 0.681, 0.1899, 0.1451], ["O", 0.2823, 0.114, 0.8864], ["O", 0.5582, 0.3967, 0.2698], ["Mg", 0.2111, 0.157, 0.7209], ["Mg", 0.2124, 0.0068, 0.0048], ["Mg", 0.0433, 0.5754, 0.4316], ["O", 0.9752, 0.1081, 0.0135], ["O", 0.5501, 0.7037, 0.6598], ["Mg", 0.0545, 0.7597, 0.0265], ["O", 0.0223, 0.8013, 0.1847], ["Mg", 0.9471, 0.9421, 0.9582], ["O", 0.5526, 0.964, 0.2025], ["O", 0.0925, 0.5135, 0.7906], ["Mg", 0.1316, 0.6421, 0.6879], ["Mg", 0.1531, 0.8894, 0.2642], ["Mg", 0.5361, 0.1018, 0.0945], ["O", 0.7101, 0.918, 0.76], ["O", 0.6693, 0.0906, 0.4092], ["O", 0.0561, 0.2326, 0.7679], ["O", 0.3057, 0.4076, 0.9358], ["Mg", 0.8996, 0.9709, 0.3882], ["O", 0.8813, 0.4842, 0.9146], ["O", 0.1858, 0.6477, 0.0361], ["O", 0.0683, 0.9371, 0.4112], ["Mg", 0.5336, 0.1425, 0.5373], ["Mg", 0.3646, 0.2479, 0.9623], ["O", 0.4314, 0.8769, 0.7555], ["Mg", 0.9269, 0.4118, 0.0635], ["Mg", 0.0796, 0.0604, 0.5292], ["Mg", 0.6738, 0.9136, 0.9337], ["O", 0.5642, 0.0398, 0.9369], ["O", 0.2043, 0.765, 0.7647], ["Mg", 0.3458, 0.7302, 0.6677], ["Mg", 0.8063, 0.1252, 0.0413], ["Mg", 0.1519, 0.804, 0.4845], ["Mg", 0.8533, 0.8293, 0.16], ["Mg", 0.5296, 0.4325, 0.8789], ["O", 0.6567, 0.7363, 0.9137], ["O", 0.9088, 0.7655, 0.9407], ["Mg", 0.0733, 0.5375, 0.9605], ["Mg", 0.8002, 0.2579, 0.2743], ["O", 0.6604, 0.5092, 0.5389], ["Mg", 0.6744, 0.5882, 0.695], ["Mg", 0.1796, 0.4168, 0.6015], ["Mg", 0.1002, 0.6402, 0.2057], ["O", 0.8071, 0.401, 0.1776], ["Mg", 0.574, 0.8805, 0.6611], ["O", 0.4305, 0.5846, 0.4082], ["Mg", 0.4039, 0.4698, 0.5471], ["Mg", 0.1749, 0.3862, 0.1609], ["O", 0.8854, 0.1101, 0.2622], ["Mg", 0.4186, 0.3032, 0.2583], ["O", 0.874, 0.5966, 0.4063], ["O", 0.2757, 0.5677, 0.6318], ["O", 0.789, 0.2004, 0.887], ["O", 0.0837, 0.3776, 0.019], ["O", 0.3504, 0.8934, 0.9999], ["O", 0.816, 0.8811, 0.5288], ["Mg", 0.114, 0.3338, 0.3919], ["O", 0.1391, 0.2174, 0.5233], ["Mg", 0.8395, 0.9863, 0.6611], ["Mg", 0.6189, 0.3709, 0.6524], ["Mg", 0.3131, 0.2308, 0.4937], ["Mg", 0.644, 0.3679, 0.1279], ["Mg", 0.6001, 0.6482, 0.0488], ["O", 0.1924, 0.6931, 0.3479], ["O", 0.3754, 0.1393, 0.6289], ["Mg", 0.4113, 0.9946, 0.8769], ["Mg", 0.1086, 0.9054, 0.7723], ["O", 0.9468, 0.9734, 0.7899], ["Mg", 0.8105, 0.7826, 0.8023], ["O", 0.5048, 0.2626, 0.865], ["Mg", 0.4184, 0.2779, 0.7172], ["O", 0.4661, 0.4446, 0.7112], ["Mg", 0.0342, 0.1271, 0.1739], ["Mg", 0.6314, 0.7926, 0.2435], ["O", 0.3308, 0.4654, 0.1959], ["O", 0.5673, 0.7847, 0.3975], ["O", 0.3127, 0.8185, 0.5316], ["Mg", 0.8773, 0.7222, 0.535], ["Mg", 0.5681, 0.6501, 0.4931], ["Mg", 0.8341, 0.6287, 0.0], ["Mg", 0.2728, 0.1269, 0.2331], ["O", 0.3332, 0.8956, 0.2901], ["O", 0.3901, 0.6347, 0.8865], ["O", 0.0443, 0.6961, 0.5569], ["Mg", 0.712, 0.0417, 0.2455], ["Mg", 0.765, 0.1828, 0.5195], ["Mg", 0.2678, 0.7632, 0.9223], ["O", 0.9649, 0.5809, 0.1058], ["Mg", 0.3478, 0.9668, 0.6119], ["O", 0.4931, 0.7042, 0.1668], ["Mg", 0.4806, 0.5448, 0.2397], ["O", 0.6536, 0.1947, 0.6556], ["O", 0.4994, 0.318, 0.5217], ["Mg", 0.9244, 0.5201, 0.7493], ["Mg", 0.5104, 0.7347, 0.8281], ["O", 0.6717, 0.456, 0.7958], ["O", 0.1776, 0.0008, 0.6533], ["O", 0.8312, 0.6559, 0.6918], ["Mg", 0.9866, 0.2715, 0.6157], ["O", 0.2581, 0.3309, 0.7219], ["Mg", 0.6332, 0.1559, 0.8253], ["O", 0.1449, 0.2443, 0.2477], ["Mg", 0.7985, 0.357, 0.8281], ["Mg", 0.8438, 0.5636, 0.2404], ["O", 0.1664, 0.0229, 0.1628], ["O", 0.5158, 0.971, 0.5294], ["Mg", 0.3201, 0.4964, 0.7852], ["Mg", 0.6702, 0.9162, 0.4446], ["Mg", 0.6186, 0.3863, 0.421], ["O", 0.9123, 0.1128, 0.5626], ["O", 0.8591, 0.3809, 0.6698], ["O", 0.2734, 0.3953, 0.4537], ["O", 0.7932, 0.9526, 0.0486], ["O", 0.1049, 0.4863, 0.2911], ["O", 0.7714, 0.8887, 0.2958], ["O", 0.0285, 0.4269, 0.5202], ["Mg", 0.9498, 0.141, 0.8491], ["Mg", 0.3445, 0.5414, 0.0326], ["O", 0.1139, 0.8892, 0.9429], ["Mg", 0.4594, 0.9963, 0.3547], ["Mg", 0.3761, 0.7587, 0.3866], ["O", 0.3856, 0.156, 0.3589], ["O", 0.7452, 0.6813, 0.1478], ["Mg", 0.8415, 0.4551, 0.5107], ["O", 0.3947, 0.1972, 0.1222], ["Mg", 0.2691, 0.5314, 0.3481], ["O", 0.5514, 0.4871, 0.0417]]}, "structure_after_r2scan": {"lattice_angstrom": [[11.606, 0.264, -0.099], [0.264, 11.344, -0.094], [-0.099, -0.094, 11.564]], "sites_fractional": [["Mg", 0.4196, 0.8649, 0.1483], ["Mg", 0.1513, 0.3389, 0.8629], ["O", 0.7743, 0.3256, 0.421], ["O", 0.6787, 0.1876, 0.1463], ["O", 0.2816, 0.1198, 0.8874], ["O", 0.5577, 0.3912, 0.2688], ["Mg", 0.2113, 0.1585, 0.7162], ["Mg", 0.2113, 0.0115, 0.0035], ["Mg", 0.0284, 0.5652, 0.4297], ["O", 0.9736, 0.1104, 0.0167], ["O", 0.5543, 0.7019, 0.6641], ["Mg", 0.0559, 0.7645, 0.0217], ["O", 0.0227, 0.806, 0.1793], ["Mg", 0.9454, 0.945, 0.9587], ["O", 0.5595, 0.9602, 0.2032], ["O", 0.0945, 0.5166, 0.7892], ["Mg", 0.1247, 0.6456, 0.683], ["Mg", 0.1571, 0.8848, 0.2615], ["Mg", 0.5405, 0.096, 0.0946], ["O", 0.7108, 0.9201, 0.7646], ["O", 0.6668, 0.088, 0.4119], ["O", 0.054, 0.2314, 0.7692], ["O", 0.3047, 0.4053, 0.9349], ["Mg", 0.902, 0.9768, 0.396], ["O", 0.8814, 0.4867, 0.9082], ["O", 0.1832, 0.6456, 0.0324], ["O", 0.0712, 0.9372, 0.4079], ["Mg", 0.5401, 0.14, 0.5444], ["Mg", 0.3697, 0.247, 0.9685], ["O", 0.4279, 0.8753, 0.755], ["Mg", 0.925, 0.4129, 0.057], ["Mg", 0.0835, 0.0587, 0.5273], ["Mg", 0.6794, 0.9008, 0.9345], ["O", 0.5644, 0.0319, 0.938], ["O", 0.2001, 0.766, 0.7614], ["Mg", 0.3401, 0.7298, 0.6671], ["Mg", 0.8064, 0.1265, 0.0456], ["Mg", 0.1565, 0.799, 0.4763], ["Mg", 0.8549, 0.83, 0.1652], ["Mg", 0.5217, 0.4381, 0.8792], ["O", 0.6496, 0.727, 0.9226], ["O", 0.9142, 0.7659, 0.9271], ["Mg", 0.0662, 0.5387, 0.9592], ["Mg", 0.7993, 0.2621, 0.2697], ["O", 0.6606, 0.5083, 0.5441], ["Mg", 0.6871, 0.5935, 0.7001], ["Mg", 0.1765, 0.4162, 0.6009], ["Mg", 0.0983, 0.6424, 0.2021], ["O", 0.804, 0.3997, 0.1675], ["Mg", 0.575, 0.8778, 0.6692], ["O", 0.431, 0.5814, 0.4108], ["Mg", 0.4, 0.4686, 0.5491], ["Mg", 0.1732, 0.3834, 0.1637], ["O", 0.8849, 0.1097, 0.2627], ["Mg", 0.4193, 0.2986, 0.2608], ["O", 0.8636, 0.5946, 0.4019], ["O", 0.2695, 0.5679, 0.629], ["O", 0.7876, 0.2037, 0.8913], ["O", 0.0844, 0.3769, 0.0192], ["O", 0.3502, 0.8924, 0.9992], ["O", 0.8193, 0.8866, 0.542], ["Mg", 0.1163, 0.3303, 0.3933], ["O", 0.1434, 0.2156, 0.5259], ["Mg", 0.8216, 0.0125, 0.6635], ["Mg", 0.6116, 0.3741, 0.656], ["Mg", 0.3164, 0.2287, 0.4967], ["Mg", 0.6387, 0.3643, 0.1247], ["Mg", 0.5943, 0.6457, 0.0559], ["O", 0.2077, 0.7074, 0.328], ["O", 0.3803, 0.1387, 0.6322], ["Mg", 0.411, 0.9924, 0.8795], ["Mg", 0.1093, 0.9135, 0.7703], ["O", 0.9407, 0.9733, 0.7854], ["Mg", 0.8486, 0.8077, 0.7741], ["O", 0.5086, 0.2613, 0.8713], ["Mg", 0.4124, 0.275, 0.7298], ["O", 0.4562, 0.4392, 0.7136], ["Mg", 0.0346, 0.125, 0.178], ["Mg", 0.6351, 0.7917, 0.2473], ["O", 0.3269, 0.4628, 0.198], ["O", 0.5753, 0.7814, 0.3998], ["O", 0.3161, 0.8156, 0.5275], ["Mg", 0.8764, 0.7238, 0.5272], ["Mg", 0.5646, 0.65, 0.4985], ["Mg", 0.8233, 0.6413, 0.9859], ["Mg", 0.2784, 0.1125, 0.2391], ["O", 0.3405, 0.9124, 0.2907], ["O", 0.3872, 0.6309, 0.8853], ["O", 0.0458, 0.6956, 0.5416], ["Mg", 0.7142, 0.041, 0.2498], ["Mg", 0.7648, 0.1874, 0.5119], ["Mg", 0.2647, 0.7637, 0.9203], ["O", 0.9597, 0.5829, 0.1043], ["Mg", 0.352, 0.9648, 0.6102], ["O", 0.49, 0.7045, 0.1763], ["Mg", 0.4757, 0.5419, 0.2399], ["O", 0.6696, 0.1803, 0.6589], ["O", 0.5072, 0.3163, 0.5229], ["Mg", 0.9299, 0.5137, 0.7469], ["Mg", 0.5078, 0.7275, 0.83], ["O", 0.663, 0.4617, 0.7987], ["O", 0.1816, 0.0008, 0.6532], ["O", 0.843, 0.6564, 0.6849], ["Mg", 0.9856, 0.2702, 0.6148], ["O", 0.2525, 0.33, 0.7224], ["Mg", 0.6364, 0.1475, 0.8302], ["O", 0.1458, 0.2415, 0.2502], ["Mg", 0.7934, 0.3604, 0.8267], ["Mg", 0.8396, 0.5637, 0.2328], ["O", 0.1677, 0.019, 0.161], ["O", 0.5214, 0.9678, 0.5344], ["Mg", 0.3084, 0.4971, 0.7858], ["Mg", 0.6758, 0.9123, 0.4513], ["Mg", 0.6149, 0.3894, 0.4219], ["O", 0.9147, 0.1139, 0.5535], ["O", 0.8547, 0.3797, 0.6695], ["O", 0.2711, 0.395, 0.4552], ["O", 0.7959, 0.9517, 0.0499], ["O", 0.1044, 0.4917, 0.2949], ["O", 0.7777, 0.8864, 0.3044], ["O", 0.0224, 0.4238, 0.5218], ["Mg", 0.9504, 0.1465, 0.8539], ["Mg", 0.34, 0.5387, 0.0335], ["O", 0.1139, 0.894, 0.9399], ["Mg", 0.4721, 0.9987, 0.3582], ["Mg", 0.3794, 0.7629, 0.3782], ["O", 0.39, 0.1571, 0.3622], ["O", 0.742, 0.6858, 0.1457], ["Mg", 0.8326, 0.4568, 0.5118], ["O", 0.3956, 0.1894, 0.1256], ["Mg", 0.2678, 0.5352, 0.3502], ["O", 0.5397, 0.4866, 0.0462]]}, "run_times": ["r²SCAN and HSE06 on the channel's crystal in our DFT code (4 atoms): 11 s on 16 vCPUs (Intel Xeon).", "melt, quench and vibrations of the glass with PET-MAD, 6 runs (132 atoms): 2,167 to 2,276 s each on 4 vCPUs (AMD EPYC).", "r²SCAN relaxation of the glass in our DFT code, 6 runs (132 atoms): 111 to 925 s each on 16 vCPUs (AMD EPYC, Intel Xeon).", "levels of the glass in our DFT code, once with HSE06 and twice with dielectric-dependent PBE0, 6 runs (132 atoms): 323 to 548 s each on 16 vCPUs (AMD EPYC).", "melt and quench of the insulator on the channel with PET-MAD, 10 runs (315 atoms): 756 to 2,116 s each on 16 vCPUs (AMD EPYC, Intel Xeon).", "r²SCAN relaxation of the stack in our DFT code, 10 runs (405 atoms): 213 to 817 s each on 16 vCPUs (AMD EPYC, Intel Xeon)."]}